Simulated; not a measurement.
{"formula": "BiBr2F", "space_group": "Immm", "property": "refractive index and optical absorption", "method": {"name": "r²SCAN with spin–orbit coupling, by independent particles, with the shift that would give HSE06's gap without the coupling, and without excitons, local fields or phonons", "program": "dft", "known_error": "In our tests it missed 15 measured gaps of compounds of Tl, Pb or Bi by 0.4 eV on average, mostly too low, and eight refractive indices were 4% too high."}, "notes": ["Each transition is smeared by 0.1 eV, which limits how well an onset is placed.", "Local fields would lower the index and the absorption most for light polarised perpendicular to its layers. In our tests on four layered semiconductors, that index less the one within the layers was 0.2 to 0.6 too high, so a large birefringence may be half the real one, and a small one many times too small or of the wrong sign.", "The remaining notes are on the crystal's structure and ground state.", "Without spin–orbit coupling, the gap in r²SCAN+rVV10 of a compound of Pb, Bi or Po can be far wider than the real one, as it is in PbTe and Bi₂Te₃.", "With spin–orbit coupling a gap in r²SCAN+rVV10 is usually too narrow, so it needn't be nearer the real one than the gap without."], "structure": {"cell": {"a": 4.164, "b": 4.509, "c": 12.553}, "sites": [["Bi", "2a", 0, 0, 0], ["Br", "4j", 0.5, 0, 0.1584], ["F", "2d", 0.5, 0, 0.5]], "relaxed_in": "r²SCAN+rVV10", "starting_structure": "a calculated one, made by putting other elements into a structure from the Materials Project or the Crystallography Open Database and relaxing it with the learned potential PET-OMat"}, "values": {"refractive_index_at_long_wavelengths": 2.26, "electronic_permittivity": 5.09, "refractive_index_at_589_nm": 2.47, "refractive_index_at_589_nm_by_polarisation": {"along a": 2.79, "along b": 1.96, "along c": 2.6}, "birefringence_at_long_wavelengths": 0.634, "birefringence_at_589_nm": 0.828, "abbe_number": null, "onset_of_direct_absorption_at_1_per_μm_eV": 2.71, "onset_above_band_gap_eV": 0.09, "onset_of_direct_absorption_at_10_per_μm_eV": 2.91, "direct_absorption_at_589_nm_per_μm": 0, "efficiency_of_an_ideal_solar_cell_0.5_μm_thick_by_direct_absorption_percent": 8.3}, "ground_state": {"method": "r²SCAN+rVV10", "program": "dft", "energy_above_hull_meV_per_atom": 60, "magnetic_order": "none"}, "notes_on_the_results": {"notes": ["Every transition is moved up by 0.49 eV, which without the coupling would make the least direct gap 3.59 eV, as in HSE06. The coupling narrows r²SCAN's least direct gap by 0.89 eV, to 2.22 eV, which the shift makes 2.71 eV. It narrows r²SCAN's band gap by 0.86 eV, and the same change turns the 3.47 eV in HSE06 into 2.61 eV.", "All polarisations reach 1 per μm together, at 2.71 eV.", "Up to 10 eV, the mean ε₂, smoothed by 0.1 eV, has peaks of 6.4 at 3.9 eV and 6.4 at 6.1 eV.", "The mean index rises by 0.2691 from 656 to 486 nm, for an Abbe number of 5.5, which doesn't count, since the crystal absorbs at or near those wavelengths.", "Sunlight (AM1.5G) offers 4.9 mA/cm² above the band gap of 2.61 eV, of which a film 500 nm thick on a mirror, with no reflection at its front, absorbs 3.9 by direct transitions. With only the radiative loss of a perfect absorber with that gap, a film's efficiency would be 8.3%.", "Without the coupling, by the same functional and shift, absorption would reach 1 per μm at 3.59 eV, which is 0.12 eV above its band gap of 3.47 eV; the spread between polarisations would be 0.28 eV; the index at 589 nm would be 2.28; the Abbe number would be 13.0; a film's efficiency would be 0.8%.", "The remaining notes are on the crystal's structure and ground state.", "The crystal's relaxation began in space group C2/m with 4 atoms in the primitive cell, and ended within 0.03 Å of the higher symmetry of space group Immm."]}, "run_times": {"this_property": ["r²SCAN single point, 2 runs (4 atoms): 3 s (72 k-points) and 13 s (320 k-points) on 4 vCPUs.", "r²SCAN single point with band energies, 4 runs (4 atoms, 72 k-points): from 4 s (bands at 52 k-points) to 12 s (bands at 108 k-points) on 4 vCPUs, summing to 30 s.", "HSE06 single point with band energies (4 atoms, 48 k-points, bands at 6 k-points): 10 s on 16 vCPUs (AMD EPYC).", "r²SCAN+SOC single point with band energies (4 atoms, 72 k-points, with a search for the band edges over many further k-points): 6 s on 16 vCPUs (Intel Xeon).", "r²SCAN+SOC single point with independent-particle optics (4 atoms, 144 k-points, 18,000-point k-mesh for the optics, 80 bands): 6.8 min on 16 vCPUs (Intel Xeon).", "r²SCAN single point with independent-particle optics (4 atoms, 144 k-points, 18,000-point k-mesh for the optics, 40 bands): 55 s on 16 vCPUs (Intel Xeon).", "r²SCAN single point with independent-particle optics (4 atoms, 144 k-points, 40 bands, k·p interpolation between the k-points): 36 s on 4 vCPUs (Intel Xeon).", "Together these used 2.2 vCPU-hours."]}}